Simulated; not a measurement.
{"formula": "SrCu2GaSi", "space_group": "Imm2", "property": "plasma frequency and Fermi velocity", "method": {"name": "r²SCAN", "program": "The DFT code and BoltzTraP2 26.3.1", "known_error": "In our tests on 28 metals, its plasma frequencies missed the measured ones by 13% in the median and were mostly too high, most of all in the magnets Fe and FeSn, at 1.7 and 2.6 times the measured."}, "notes": ["BoltzTraP2 interpolated the bands from 363 irreducible k-points. The sums over the Fermi surface are at 300 K, without spin–orbit coupling. The plasma frequency is Drude's, unscreened. All electrons are taken to have one mean free path λ, which isn't calculated. Correlations that make electrons heavier are left out."], "values": {"plasma_frequency_eV": 5.1, "rms_fermi_velocity_1e5_m_per_s": 7.04, "resistivity_times_mean_free_path_1e-16_ohm_m2": 14.5, "lowest_plasma_frequency_eV": 4.51, "highest_plasma_frequency_eV": 5.66, "resistivity_times_mean_free_path_along_best_axis_1e-16_ohm_m2": 13.8, "resistivity_times_mean_free_path_along_worst_axis_1e-16_ohm_m2": 15.0}, "structure": {"cell": {"a": 4.154, "b": 4.206, "c": 10.347}, "sites": [["Sr", "2a", 0, 0, 0], ["Cu", "2a", 0, 0, 0.3866], ["Cu", "2b", 0, 0.5, 0.7376], ["Ga", "2b", 0, 0.5, 0.2591], ["Si", "2a", 0, 0, 0.6199]], "relaxed_in": "r²SCAN", "starting_structure": "a calculated one from the Alexandria database"}, "ground_state": {"method": "r²SCAN", "program": "dft", "energy_above_hull_meV_per_atom": 82, "magnetic_order": "none"}, "notes_on_the_results": {"notes": ["The plasma frequency is 5.66 eV along c, 5.08 along b and 4.51 along a, with a root mean square of 5.10.", "The resistivity times λ is 13.8 × 10⁻¹⁶ Ω m² along c, 14.8 along b and 15.0 along a, with a harmonic mean of 14.5."]}, "run_times": {"this_property": ["r²SCAN single point with band energies, 3 runs (5 atoms, 480 k-points): from 16 s (bands at 152 k-points) to 65 s (bands at 320 k-points) on 4 vCPUs, summing to 1.9 min.", "BoltzTraP2, band interpolation and Boltzmann transport, 2 runs (5 atoms, 3 bands): 8 s (152 irreducible k-points) and 9 s (363 irreducible k-points) on 4 vCPUs (AMD EPYC).", "Together these used 8.6 vCPU-minutes."]}}